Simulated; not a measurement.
{"formula": "SrBi2Nb2O9", "space_group": "Cmc2_1", "property": "formation and cohesive energy", "units": {"formation energy": "eV per atom", "cohesive energy": "eV per atom"}, "notes": ["These energies are for 0 K, without zero-point motion, and without spin–orbit coupling unless their method names it.", "The starting structure is a calculated one from the Materials Project, with 28 atoms in the primitive cell.", "A method without structure_from relaxed the crystal itself. Its time sums all of its runs on this crystal, with any search of magnetic orders. A method with structure_from starts from that ground state, whose runs its time leaves out, and so does one with relaxed_again_from, which then relaxes the crystal by its own method. Runs on elements and free atoms, which many crystals share, are mostly left out too. Machines differ, so like runs' times can differ severalfold. K-points are counted before symmetry."], "calculated": {"the local density approximation": [{"method": "LDA", "program": "our DFT code", "notes": ["Its PAW files were made for PBE, and in tests two programs' LDA formation energies typically differed by 0.01 eV per atom, and by 0.02 in oxides."], "values": {"formation energy": -2.619}, "vCPU_hours": 0.46, "longest_run": "Our DFT code, LDA single point with band energies (28 atoms, 36 k-points, bands at 47 k-points): 49 s on 16 vCPUs (Intel Xeon)"}], "GGAs": [{"method": "BLYP", "program": "our DFT code", "values": {"formation energy": -2.387}, "vCPU_hours": 0.36, "longest_run": "Our DFT code, BLYP single point (28 atoms, 100 k-points): 29 s on 4 vCPUs (AMD EPYC)"}, {"method": "PBE", "program": "VASP 6.6.1", "values": {"formation energy": -2.286}}, {"method": "PBE", "program": "our DFT code", "values": {"formation energy": -2.285}, "vCPU_hours": 0.21, "longest_run": "Our DFT code, PBE single point (28 atoms, 100 k-points): 27 s on 4 vCPUs (AMD EPYC)"}, {"method": "PBEsol", "program": "our DFT code", "values": {"formation energy": -2.36}, "vCPU_hours": 0.23, "longest_run": "Our DFT code, PBEsol single point (28 atoms, 100 k-points): 25 s on 4 vCPUs (AMD EPYC)"}, {"method": "PBEsol", "program": "VASP 6.6.1", "values": {"formation energy": -2.364}}, {"method": "revPBE", "program": "our DFT code", "values": {"formation energy": -2.136}, "vCPU_hours": 0.48, "longest_run": "Our DFT code, revPBE single point with band energies (28 atoms, 20 k-points, bands at 74 k-points): 62 s on 16 vCPUs (Intel Xeon)", "notes_on_the_results": {"notes": ["Its formation energy is from fcc Sr (space group Fm-3m, ferromagnetic in revPBE, unlike the real metal), rhombohedral Bi (space group R-3m), bcc Nb (space group Im-3m) and O₂ molecules."]}}, {"method": "RPBE", "program": "our DFT code", "values": {"formation energy": -2.128}, "vCPU_hours": 0.47, "longest_run": "Our DFT code, RPBE relaxation (28 atoms, 36 k-points, 9 steps): 51 s on 16 vCPUs (Intel Xeon)", "notes_on_the_results": {"notes": ["Its formation energy is from fcc Sr (space group Fm-3m, ferromagnetic in RPBE, unlike the real metal), rhombohedral Bi (space group R-3m), bcc Nb (space group Im-3m) and O₂ molecules."]}}], "GGAs with dispersion forces": [{"method": "BEEF-vdW", "program": "VASP 6.6.1", "values": {"formation energy": -2.317}}, {"method": "optB86b-vdW", "program": "VASP 6.6.1", "values": {"formation energy": -2.472}}, {"method": "optB88-vdW", "program": "VASP 6.6.1", "values": {"formation energy": -2.55}}, {"method": "PBE+D3", "program": "our DFT code", "values": {"formation energy": -2.339}, "vCPU_hours": 0.22, "longest_run": "Our DFT code, PBE+D3 single point (28 atoms, 100 k-points): 27 s on 4 vCPUs (AMD EPYC)"}, {"method": "rev-vdW-DF2", "program": "VASP 6.6.1", "values": {"formation energy": -2.458}}, {"method": "revPBE+D3", "program": "our DFT code", "values": {"formation energy": -2.242}, "vCPU_hours": 0.26, "longest_run": "Our DFT code, revPBE+D3 single point (28 atoms, 100 k-points): 29 s on 4 vCPUs (AMD EPYC)"}, {"method": "rVV10", "program": "VASP 6.6.1", "values": {"formation energy": -2.499}}, {"method": "vdW-DF-cx", "program": "VASP 6.6.1", "values": {"formation energy": -2.413}}, {"method": "vdW-DF2", "program": "VASP 6.6.1", "values": {"formation energy": -2.597}}, {"method": "vdW-DF3-opt2", "program": "VASP 6.6.1", "values": {"formation energy": -2.494}}], "meta-GGAs": [{"method": "LAK", "program": "VASP 6.6.1", "values": {"formation energy": -2.531}}, {"method": "MS2", "program": "VASP 6.6.1", "values": {"formation energy": -2.338}}, {"method": "revTPSS", "program": "VASP 6.6.1", "notes": ["In our tests this functional took one or more elements, which it isn't run on, to energies that seem too low by over 0.1 eV per atom. A compound could do the same."], "values": {"formation energy": -2.31}}, {"method": "r²SCAN", "program": "our DFT code", "values": {"formation energy": -2.496, "cohesive energy": 5.69}, "vCPU_hours": 0.52, "longest_run": "Our DFT code, r²SCAN single point (28 atoms, 100 k-points): 50 s on 16 vCPUs (Intel Xeon)"}, {"method": "r²SCAN", "program": "VASP 6.6.1", "values": {"formation energy": -2.502, "cohesive energy": 5.67}}, {"method": "r²SCAN", "program": "ABINIT 10.8.3", "notes": ["With this program's PAW files, the formation energies of some oxides, nitrides and fluorides lay 0.04 to 0.07 eV per atom from another program's in tests."], "values": {"formation energy": -2.496}}, {"method": "r²SCAN+D3", "program": "our DFT code", "values": {"formation energy": -2.525}, "vCPU_hours": 0.3, "longest_run": "Our DFT code, r²SCAN+D3 single point (28 atoms, 36 k-points, spin-polarised): 27 s on 4 vCPUs (AMD EPYC)", "notes_on_the_results": {"notes": ["Its formation energy is from fcc Sr (space group Fm-3m, ferromagnetic in r²SCAN+D3, unlike the real metal; the moments lower it by about 8 meV per atom), rhombohedral Bi (space group R-3m), bcc Nb (space group Im-3m) and O₂ molecules."]}}, {"method": "r²SCAN+D4", "program": "our DFT code", "values": {"formation energy": -2.545}, "vCPU_hours": 0.33, "longest_run": "Our DFT code, r²SCAN+D4 single point (28 atoms, 36 k-points, spin-polarised): 28 s on 4 vCPUs (AMD EPYC)", "notes_on_the_results": {"notes": ["Its formation energy is from fcc Sr (space group Fm-3m, ferromagnetic in r²SCAN+D4, unlike the real metal; the moments lower it by about 8 meV per atom), rhombohedral Bi (space group R-3m), bcc Nb (space group Im-3m) and O₂ molecules."]}}, {"method": "r²SCAN+rVV10", "program": "our DFT code", "values": {"formation energy": -2.554, "cohesive energy": 5.86}, "vCPU_hours": 0.67, "longest_run": "Our DFT code, r²SCAN+rVV10 single point with band energies (28 atoms, 36 k-points, bands at 10 k-points): 61 s on 16 vCPUs (Intel Xeon)", "notes_on_the_results": {"notes": ["Its formation energy is from fcc Sr (space group Fm-3m, ferromagnetic in r²SCAN+rVV10, unlike the real metal; the moments lower it by about 8 meV per atom), rhombohedral Bi (space group R-3m), bcc Nb (space group Im-3m) and O₂ molecules."]}}, {"method": "SCAN", "program": "VASP 6.6.1", "values": {"formation energy": -2.45}, "notes_on_the_results": {"notes": ["Its formation energy is from fcc Sr (space group Fm-3m, ferromagnetic in SCAN, unlike the real metal), rhombohedral Bi (space group R-3m), bcc Nb (space group Im-3m) and O₂ molecules."]}}, {"method": "r²SCAN+rVV10, corrected for spin–orbit coupling", "program": "our DFT code", "structure_from": "r²SCAN+rVV10", "spin_orbit_shift_from": {"formation energy": "r²SCAN+rVV10+SOC in our DFT code"}, "values": {"formation energy": -2.488}, "vCPU_hours": 0.2, "longest_run": "Our DFT code, r²SCAN+rVV10+SOC single point with band energies (28 atoms, 20 k-points, bands at 10 k-points): 44 s on 16 vCPUs (Intel Xeon)", "notes_on_the_results": {"notes": ["Its formation energy is from fcc Sr (space group Fm-3m, ferromagnetic in r²SCAN+rVV10, unlike the real metal; the moments lower it by about 8 meV per atom), rhombohedral Bi (space group R-3m), bcc Nb (space group Im-3m) and O₂ molecules."]}}, {"method": "r²SCAN, corrected for spin–orbit coupling", "program": "our DFT code", "structure_from": "r²SCAN", "spin_orbit_shift_from": {"formation energy": "r²SCAN+SOC in our DFT code"}, "values": {"formation energy": -2.429}, "vCPU_hours": 0.11, "longest_run": "Our DFT code, r²SCAN+SOC single point with band energies (28 atoms, 20 k-points, bands at 9 k-points): 24 s on 16 vCPUs (AMD EPYC)"}], "hybrid functionals": [{"method": "B3LYP", "program": "our DFT code", "values": {"formation energy": -2.468}, "vCPU_hours": 1.7, "longest_run": "Our DFT code, B3LYP relaxation (28 atoms, 20 k-points, 9 steps): 2.3 min on 16 vCPUs (Intel Xeon)"}, {"method": "HSE06", "program": "our DFT code", "values": {"formation energy": -2.32}, "vCPU_hours": 2.5, "longest_run": "Our DFT code, HSE06 relaxation (28 atoms, 20 k-points, 10 steps): 4.0 min on 16 vCPUs (Intel Xeon)", "notes_on_the_results": {"notes": ["Its formation energy is from fcc Sr (space group Fm-3m, ferromagnetic in the lowest state that our search found in HSE06, unlike the real metal; the moments lower it by about 5 meV per atom), rhombohedral Bi (space group R-3m), bcc Nb (space group Im-3m) and O₂ molecules."]}}, {"method": "HSE06", "program": "VASP 6.6.1", "values": {"formation energy": -2.323}}, {"method": "HSE06+D3", "program": "our DFT code", "values": {"formation energy": -2.359}, "vCPU_hours": 1.3, "longest_run": "Our DFT code, HSE06 single point (28 atoms, 36 k-points): 1.7 min on 16 vCPUs (Intel Xeon)", "notes_on_the_results": {"notes": ["Its formation energy is from fcc Sr (space group Fm-3m, ferromagnetic in the lowest state that our search found in HSE06+D3, unlike the real metal; the moments lower it by about 5 meV per atom), rhombohedral Bi (space group R-3m), bcc Nb (space group Im-3m) and O₂ molecules."]}}, {"method": "HSEsol", "program": "our DFT code", "values": {"formation energy": -2.397}, "vCPU_hours": 6.3, "longest_run": "Our DFT code, HSEsol relaxation (28 atoms, 20 k-points, 11 steps): 18 min on 16 vCPUs (Intel Xeon)", "notes_on_the_results": {"notes": ["Its formation energy is from fcc Sr (space group Fm-3m, ferromagnetic in the lowest state that our search found in HSEsol, unlike the real metal), rhombohedral Bi (space group R-3m), bcc Nb (space group Im-3m) and O₂ molecules."]}}, {"method": "PBE0", "program": "our DFT code", "values": {"formation energy": -2.344}, "vCPU_hours": 2.3, "longest_run": "Our DFT code, PBE0 relaxation (28 atoms, 20 k-points, 10 steps): 4.4 min on 16 vCPUs (Intel Xeon)"}, {"method": "r²SCAN0", "program": "our DFT code", "values": {"formation energy": -2.481}, "vCPU_hours": 1.9, "longest_run": "Our DFT code, r²SCAN0 relaxation (28 atoms, 20 k-points, 9 steps): 2.7 min on 16 vCPUs (AMD EPYC)", "notes_on_the_results": {"notes": ["Its formation energy is from fcc Sr (space group Fm-3m, ferromagnetic in the lowest state that our search found in r²SCAN0, unlike the real metal), rhombohedral Bi (space group R-3m), bcc Nb (space group Im-3m) and O₂ molecules."]}}, {"method": "r²SCANh", "program": "our DFT code", "values": {"formation energy": -2.488}, "vCPU_hours": 1.2, "longest_run": "Our DFT code, r²SCANh relaxation (28 atoms, 20 k-points, 8 steps): 88 s on 16 vCPUs (AMD EPYC)", "notes_on_the_results": {"notes": ["Its formation energy is from fcc Sr (space group Fm-3m, ferromagnetic in the lowest state that our search found in r²SCANh, unlike the real metal; the moments lower it by about 15 meV per atom), rhombohedral Bi (space group R-3m), bcc Nb (space group Im-3m) and O₂ molecules."]}}, {"method": "HSE06, corrected for spin–orbit coupling", "program": "our DFT code", "structure_from": "HSE06", "spin_orbit_shift_from": {"formation energy": "r²SCAN+SOC in our DFT code"}, "values": {"formation energy": -2.253}, "vCPU_hours": 1.4, "longest_run": "Our DFT code, HSE06+SOC single point with band energies (28 atoms, 15 k-points, bands at 2 k-points): 9.3 min on 8 vCPUs (Intel Xeon)", "notes_on_the_results": {"notes": ["Its formation energy is from fcc Sr (space group Fm-3m, ferromagnetic in the lowest state that our search found in HSE06, unlike the real metal; the moments lower it by about 5 meV per atom), rhombohedral Bi (space group R-3m), bcc Nb (space group Im-3m) and O₂ molecules."]}}]}, "without_a_value": [{"methods": ["AM05 in VASP"], "why": "It ran, and gave no value of this that we count. Its report says: Elemental O couldn't be calculated in AM05, so there is no formation energy."}, {"methods": ["r²SCAN-L in VASP"], "why": "Our set-up doesn't run it."}, {"methods": ["OFR2 in VASP"], "why": "Our set-up doesn't run it."}], "notes_on_the_results": {"notes_on_several_methods": [{"methods": ["r²SCAN", "r²SCAN, corrected for spin–orbit coupling"], "note": "Its formation energy is from fcc Sr (space group Fm-3m, ferromagnetic in r²SCAN, unlike the real metal; the moments lower it by about 8 meV per atom), rhombohedral Bi (space group R-3m), bcc Nb (space group Im-3m) and O₂ molecules."}]}}